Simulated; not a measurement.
{"formula": "YbB4", "space_group": "P4/mbm", "property": "Bader charges", "method": {"name": "r²SCAN, with Bader's analysis of the density", "program": "our DFT code", "known_error": "In our tests on over 100 crystals, our DFT code's and VASP's mean charges of an element differed by 0.01 e in the median, and by about 0.3 e at most, in perchlorates, where our DFT code's match a calculation with all the electrons."}, "notes": ["Sites are numbered by element in the order of the structure's list, and are given only where an element's atoms differ by 0.05 e or more.", "A Bader charge is not an oxidation state: in a salt it's usually smaller, and in an alloy it also counts how the atoms share the space.", "Our own script averages the atoms' charges, and gives any maximum of the density on a bond between two like atoms of a non-metal or metalloid to those atoms.", "Electrons between the atoms, as in an electride, count as an atom's unless the density has a maximum there.", "The values leave out spin–orbit coupling.", "The remaining notes are on the crystal's structure and ground state.", "r²SCAN binds trivalent Yb too weakly, by about 0.6 eV for each Yb atom beyond its usual error, and divalent YbCl₂ by 0.4, in our tests against measurement. It also puts Yb's filled 4f levels too high, which narrows the gap of a compound of divalent Yb or closes it."], "caution": "The crystal's structure or ground state is in some doubt; see the notes after the results.", "values": {"mean_charges_e": {"Yb": 1.58, "B": -0.39}, "charges_of_unlike_sites_e": {"B1": -0.43, "B2": -0.26, "B3": -0.44}, "mean_basin_volumes_Å3": {"Yb": 14.1, "B": 9.1}}, "structure": {"cell": {"a": 7.084, "c": 4.006}, "sites": [["Yb", "4g", 0.1847, 0.6847, 0], ["B", "4e", 0, 0, 0.203], ["B", "4h", 0.4134, 0.9134, 0.5], ["B", "8j", 0.0372, 0.1762, 0.5]], "relaxed_in": "r²SCAN", "starting_structure": "a calculated one from the Materials Project"}, "ground_state": {"method": "r²SCAN", "program": "our DFT code", "energy_above_hull_meV_per_atom": 0, "magnetic_order": "antiferromagnetic", "kind_of_order_is_decided_in_this_method": false}, "notes_on_the_results": {"notes": ["The remaining notes are on the crystal's structure and ground state.", "The magnetic order is undecided, since the lowest states are too close to rank with confidence. DFT often gives a metal weak moments that the real one lacks, so this one's may not be real.", "Spin–orbit coupling takes the ground state's density of states at the Fermi level from 0.47 to 0.77 per eV per atom. So large a change may come from a sharp peak, and is then unreliable.", "Spin–orbit coupling takes the ground state's largest spin moment from 0.26 to 0.15 μB."]}, "run_times": {"this_property": ["Our DFT code, r²SCAN single point with Bader charges (40 atoms, 216 k-points, spin-polarised): 1.7 min on 16 vCPUs (AMD EPYC)."]}}